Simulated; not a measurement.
{"formula": "TeO2", "space_group": "P4_12_12", "property": "point defect", "of": {"defect": "O vacancy"}, "method": {"name": "r²SCAN supercell at one k-point, searched from several starting structures in PBEsol, corrected for its size, and set against HSE06's band edges, with the energies of the states that are stable or nearly so from a larger supercell of 96 atoms", "program": "VASP 6.6.1, with our DFT code for the band edges and the permittivity, and pydefect 0.10.1 for the correction", "known_error": "Seven anion vacancies' levels were 0.6 eV from measured ones on average; formation energies were 0.5 eV off for Schottky and Frenkel pairs, nearly all in halides, and a like calculation of neutral oxygen vacancies was 0.8 eV off; those tests had no larger supercell."}, "notes": ["The remaining notes are on the crystal's structure and ground state.", "The gap in r²SCAN is typically 20 to 30% too narrow, by our tests."], "caution": "Some of these results are doubtful; see the notes after them.", "values": {"host_band_gap_eV": 4.16, "stable_charges": [2, 0], "further_charges_may_be_stable": true, "transition_levels": [{"charges": "+2/0", "above_valence_band_eV": 1.87, "below_conduction_band_eV": 2.29}], "formation_energy_with_fermi_level_at_valence_band_top_eV": {"+2": -2.63, "+1": -0.68, "0": 1.12}, "formation_energy_with_fermi_level_in_mid_gap_eV": 1.12, "growth_for_these_energies": {"favours_the_defect": "most", "chemical_potentials_from_elements_at_0_K_eV": {"O": -1.58}, "in_equilibrium_with": ["elemental Te"]}, "opposite_growth": {"chemical_potentials_from_elements_at_0_K_eV": {"O": -1.1}, "in_equilibrium_with": ["O₂ gas at 1000 K and 1 bar"], "adds_to_formation_energy_eV": 0.49}, "capture_of_a_carrier": {"charge_before": 2, "captures": "electron", "zero_phonon_line_eV": 2.21, "relaxation_energy_eV": 1.49, "mean_phonon_energy_meV": 29, "huang_rhys_factor": 51.1, "classical_barrier_to_nonradiative_capture_eV": 0.09, "emission_peak_if_radiative_eV": 0.72, "emission_width_at_300_K_eV": 0.69}}, "structure": {"cell": {"a": 4.845, "c": 7.704}, "sites": [["Te", "4a", 0.0299, 0.0299, 0], ["O", "8b", 0.1389, 0.262, 0.184]], "relaxed_in": "r²SCAN", "starting_structure": "a calculated one from the Materials Project"}, "ground_state": {"method": "r²SCAN", "program": "our DFT code", "energy_above_hull_meV_per_atom": 0, "magnetic_order": "none"}, "notes_on_the_results": {"notes": ["Charges from +2 to −4 were calculated, in a supercell of 48 atoms whose images lie 9.7 Å apart. There, at one mean-value k-point, away from Γ, VASP relaxed 27 defect structures with PBEsol, and then, with r²SCAN, the best at each charge that the defect held. A relaxation stops, often at its first step in the second functional, once it is predicted to gain under 4 meV more in the first or 8 meV in the second, and that gain is counted. One that runs out of steps may have up to 50 meV left. The size correction (after Kumagai and Oba) uses a static permittivity of 20 to 24 by axis. Each of two sites of O had its own search through the charges. The numbers here are for the site O, on which the defect costs least in r²SCAN, to within 0.1 eV, in mid-gap.", "Aligned by the mean electrostatic potential, HSE06's valence-band top lies 0.50 eV below r²SCAN's, and its conduction-band bottom 0.25 eV above r²SCAN's, whose gap is 3.40 eV with the supercell's settings. These values leave out spin–orbit coupling, which narrows the ground state's gap by 0.09 eV. Unless it is said below, a deep level stays put while those edges move, so its depth changes by that edge's shift.", "With r²SCAN, VASP also relaxed the states that are stable or nearly so in a larger supercell, of 96 atoms whose images lie 12.4 Å apart, and corrected them likewise. That changed their energies by +0.05 eV at +2, +0.07 eV at +1, +0.08 eV at 0, +0.11 eV at −1, +0.19 eV at −2, +0.14 eV at −3 and +0.06 eV at −4. The results include those changes, while the structures, the relaxation that follows a capture and any other state's energy are the first cell's. Counting from the valence-band top, the first cell alone gave (+2/0) at 1.86 eV; (0/−4) at 3.07 eV. Not all of that is settled.", "The level (+2/0) takes more than one electron at once, but there the charge +1 lies 0.07 eV higher, so near that a negative U isn't shown.", "At a charge of +2, its 2 nearest Te (at first 1.88 to 2.13 Å away) move by 0.2 to 0.7 Å outwards. At a charge of 0, its 2 nearest Te (at first 1.88 to 2.13 Å away) move by up to 0.2 Å inwards. At a charge of −4, one Te atom nearby moves 1.5 Å towards the site, and then has 1 O at 2.37 Å and 1 Te at 2.74 Å.", "At a charge of −2 it or the atoms near it can rearrange, but the best such structure that was found misses being stable by 0.20 eV where it comes nearest: one Te atom nearby moves 1.1 Å towards the site, and then has 2 O at 1.96 to 2.13 Å.", "At a charge of +2 the defect can capture an electron from the conduction-band bottom, which frees 2.21 eV. The atoms then move, by 9.2 amu^½ Å in mass-weighted distance, and give 1.49 eV to phonons, so the emission peaks at 0.72 eV. Of that relaxation, 0.18 eV is the correction for the cell's size, mostly for the ions' polarisation beyond it. The motion and its forces are only those within the cell. By the forces that set off that motion, the phonons' mean energy is 29 meV, and so the Huang–Rhys factor is 51. That makes the band 0.49 eV wide at half its height in the cold, and 0.69 eV at 300 K. The two states' parabolas cross 0.09 eV up, which is the classical barrier to capture without light. Any error in HSE06's gap passes into these energies. This capture is at the level (+2/+1), 1.94 eV above the valence-band top and 2.21 eV below the conduction-band bottom. That isn't among the levels above, since the state at a charge of +1 misses being stable by 0.07 eV where it comes nearest. In that state, with one unpaired electron and 58% of the atoms' spin on one Te, its 2 nearest Te (at first 1.88 to 2.13 Å away) move by up to 0.2 Å outwards and 0.1 Å inwards. Stiff modes rule the phonons' mean energy, so the Huang–Rhys factor is a lower bound. The electron is taken from its band's edge, though by this method it first traps itself in this crystal, by 0.48 eV, which would lower the zero-phonon line by as much. In our tests in GaN, this method's emission peaks were 0.15 to 0.9 eV too low.", "At a charge of −4 the defect has more electrons than its kind usually holds. The extra electrons may be trapped on the host's atoms beside it, and no run shows whether they would be lower if trapped far away.", "The levels on the other site are only for information, and are from r²SCAN's energies in the first supercell, counted from HSE06's valence-band top. On O it costs 0.05 eV less in mid-gap, and has (+2/0) at 1.84 eV. Another site is within 0.1 eV of the cheapest somewhere in the gap, and its acceptor level may differ from the reported site's by over 0.25 eV, so the real crystal may have both sites' levels.", "A charge more negative than −2 would be unusual for this defect, and isn't counted. Whether a charge more negative than 0 is stable isn't known, since that turns on an energy that this method can't give.", "These numbers aren't settled, and are only for information. With the Fermi level at the valence-band top, the formation energy came out at 4.56 eV at a charge of −1, 7.44 eV at −2, 10.77 eV at −3 and 13.38 eV at −4. Counted from the valence-band top, the runs put the level (0/−4) at 3.06 eV.", "O₂ is taken as no richer than at 1000 K and 1 bar, and all else is at 0 K. With the Fermi level less than 1.31 eV above the valence-band top its energy is below zero, so it would form until it had pushed the Fermi level back.", "Only the nearest neighbours are listed, so longer bonds may be left out. HSE06 often makes so wide a gap too narrow, by a few tenths of an eV or, in the widest, by over 2 eV, so levels may lie further from one edge or both than is given, and one just inside the true gap may be missed. The edges' error also passes into the formation energies of charged states, and of those with a shallow or localised carrier.", "Another form of this crystal is 1 meV per atom lower, so this one may be unstable to a distortion that this supercell can't hold.", "The remaining notes are on the crystal's structure and ground state.", "The crystal's relaxation began in space group P2_12_12_1 with 12 atoms in the primitive cell, and ended within 0.03 Å of the higher symmetry of space group P4_12_12."]}, "run_times": {"this_property": ["Our DFT code, r²SCAN single point, 2 runs (12 atoms): 14 s (75 k-points) and 18 s (216 k-points) on 4 vCPUs (AMD EPYC).", "Our DFT code, HSE06 single point with band energies (12 atoms, 32 k-points, bands at 3 k-points): 34 s on 16 vCPUs (AMD EPYC).", "Our DFT code, r²SCAN single point with band energies (12 atoms, 96 k-points, bands at 4 k-points): 7 s on 4 vCPUs (AMD EPYC).", "Our DFT code, r²SCAN DFPT Γ-point phonons, permittivity and Born charges with their ground state (12 atoms, 75 k-points, further k-points of its own for the field's response): 28 s on 16 vCPUs (AMD EPYC).", "pydefect, finite-size charge corrections, 36 runs: 1 to 4 s each on 4 vCPUs (AMD EPYC), summing to 76 s.", "Its runs, timed or not, include those on the perfect crystal, and any on an element, but not those behind its hull of competing phases."]}}